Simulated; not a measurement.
{"formula": "WRu3", "space_group": "P-6m2", "property": "surface energy and work function", "of": {"face": "(1 0 -1 1)", "terminations": ["W, with Ru at 0.18 Å beneath it as cut", "Ru, with Ru at 0.21 Å and Ru at 1.17 Å beneath it as cut"]}, "method": {"name": "r²SCAN on a slab", "program": "dft", "known_error": "In our r²SCAN tests, work functions were 0.2 eV too low on average and up to 0.7 (37 faces of 16 crystals), and five elements' mean surface energies within 21% of measurement; compounds' are untested."}, "notes": ["The surface stress is rough: in our test on one face of a metal, it went from 0.8 to 1.9 N/m with the mesh and the thickness.", "The cut breaks 36.4 Ru–Ru (2.65 to 2.74 Å), 8.1 W–Ru (2.73 Å) and 8.1 W–W (2.74 Å) bonds per nm², for the two new faces together.", "The slab's two sides differ, so its energy and stress are their means, and any pair of numbers is in the order of the terminations.", "The slab is bare and stoichiometric. A learned potential (PET-OMat) chose its cut and starting positions, from which r²SCAN relaxed it, with its middle held. A reconstruction may have been missed, and no other thickness was tried.", "The values leave out spin–orbit coupling."], "caution": "The crystal's structure or ground state is in some doubt; see the notes after the results.", "values": {"mean_surface_energy_J_per_m2": 3.05, "work_function_eV": [4.77, 4.79], "mean_tensile_surface_stress_averaged_over_directions_N_per_m": 3.8, "outer_atoms_move_out_from_slab_middle_A": [{"W": -0.06}, {"Ru": -0.13}]}, "structure": {"cell": {"a": 2.737, "c": 8.707}, "sites": [["W", "1a", 0, 0, 0], ["Ru", "1b", 0, 0, 0.5], ["Ru", "2h", "1/3", "2/3", 0.2563]], "relaxed_in": "r²SCAN", "starting_structure": "an ordered model of a disordered alloy, made by putting other elements into a structure from the Materials Project or the Crystallography Open Database and relaxing it with the learned potential PET-OMat", "slab": {"atoms": 28, "thickness_A": 16.0, "surface_cell": {"a": 2.74, "b": 9.13, "gamma": 81.4}}}, "ground_state": {"method": "r²SCAN", "program": "dft", "energy_above_hull_meV_per_atom": 131, "magnetic_order": "none"}, "notes_on_the_results": {"notes": ["Another cut of this face gives 3.09 J/m², as the mean of its two sides.", "The remaining notes are on the crystal's structure and ground state.", "The crystal lies 131 meV per atom above another structure of this formula, one from the Materials Project in space group P6_3/mmc."]}, "run_times": {"this_property": ["The learned potential PET-OMat, first guess at the structure, which DFT may not use (4 atoms): 8 s on 4 vCPUs (AMD EPYC).", "The learned potential PET-OMat, screening and relaxations of candidate slabs, 3 runs (at most 112 atoms): from 31 s (1 face) to 2.1 min (14 faces) on 16 vCPUs, summing to 3.1 min.", "r²SCAN relaxation in a fixed cell (8 atoms, 196 k-points, cell with vacuum, 3 steps): 17 s on 4 vCPUs (AMD EPYC).", "r²SCAN relaxation in a fixed cell, 3 runs (28 atoms, cell with vacuum): from 40 s (70 k-points, 5 steps) to 1.9 min (56 k-points, 6 steps) on 16 vCPUs (AMD EPYC), summing to 4.4 min.", "r²SCAN single point, 4 runs: from 13 s (4 atoms, 3,200 k-points) to 76 s (4 atoms, 3,480 k-points) on 4 vCPUs (AMD EPYC), summing to 2.5 min.", "r²SCAN single point, 3 runs (28 atoms, cell with vacuum): from 52 s (140 k-points) to 2.8 min (120 k-points) on 16 vCPUs, summing to 6.0 min.", "Together these used 3.8 vCPU-hours.", "These runs were for 4 cuts of its faces together."]}}